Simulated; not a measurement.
{"material": "Nb on AlGaSb₂(001)", "family": "semiconductors under one contact", "design": {"semiconductor": "AlGaSb2", "face": "(001)", "contact": "Nb"}, "name": "Nb on AlGaSb₂(001)", "semiconductor": "AlGaSb2", "semiconductor_face": "(001)", "contact": "Nb", "contact_structure": "bcc", "contact_space_group": "Im-3m", "spin": "none, so any magnetic order is left out", "terminating_element": null, "segregated_element": null, "method": "Periodic cells of alternating semiconductor and contact, each with two interfaces and its own orientation of the contact, which takes the strain. The learned potential PET-MAD chose each cell's endings and arrangement. Our DFT code then relaxed all but the semiconductor's middle in r²SCAN (PAW, 480 eV). A barrier joins r²SCAN's Fermi level to the bulk's HSE06 band edges through the electrostatic potential in that middle, with spin–orbit coupling in the valence edge. It and the interface energy are means of the cell's two interfaces. The interface energy is against the bulk semiconductor and the strained contact, whose strain energy is the learned potential's, at the chemical potentials given, which are in the middle of any range that is left free, and against the pure element for any added atoms. That with no reservoir has each cell at the potentials that favour it least, of those that the two crystals allow with the difference between the two mixed elements held as given. A relaxation has settled once its forces are under 0.12 eV/Å and the next step promises under 0.03 eV, or once they are under 0.35 eV/Å and two steps have gained under 0.03 eV.", "check_against_measurements": {"summary": "The calculated electron barriers were compared with 84 published values, for cleanly laid metals and a few silicides on 16 semiconductors, and their difference between two semiconductors under one contact was 0.42 eV off (root mean square), or 0.38 eV without two partly finished cases. Diamond, SiC, GaN and ZnO were then set aside, as their barriers had been 0.6 to 1.2 eV off in separate checks of changing the contact, and on the other eleven it was 0.30 eV off, against 0.58 eV for predicting none, with barriers that were 0.16 eV too low on average, and nearly 0.4 eV on ZnS, ZnTe and CdTe. The difference between two contacts on one III–V crystal was worse than predicting none, and so was that between two nitrides or other such compounds on Si or Ge. On Ge, counting a later comparison, six of the seven contacts that were calculated under 0.35 eV measure 0.49 to 0.60. The ordered alloys, InAs, GaSb, AlSb, AlP, BP, BAs, BeTe, CdSe, the polar faces of CdS, compound contacts on any of these but Si and Ge, hole barriers, interface energies and the effect of changing the face are unchecked.", "properties": {"electron barrier": {"bar": "missed, with an error in a change of 0.42 eV, against a bar of 0.40 and 1.50 for predicting no change, once two partly finished cases are counted", "least_change_taken_as_resolved": "0.45 eV"}}, "failed": {"a barrier's change between two contacts on one III–V crystal": "an error in a change of 0.22 eV, against a bar of 0.40 and 0.17 for predicting no change", "a barrier's change between two nitrides or other such compounds on Si or Ge": "an error in a change of 0.36 eV, against a bar of 0.40 and 0.26 for predicting no change"}}, "notes": ["every interface is clean and at 0 K; the search lets the outer 3 to 4 Å of each crystal mix, which for a reactive metal can take up most or all of the contact, as that may be only 11 Å thick", "the search is short and can miss the lowest arrangement, and the barriers have no image lowering or band bending", "the k-mesh is shifted to leave out the zone's centre, so states at a band's very edge aren't sampled; a negative barrier means that the Fermi level lies in the band, and its size is rough", "VASP supplied the band edges' small steps from the k-mesh to the true extrema, and the spin–orbit shift", "the two mixed elements' chemical potentials differ as the energies of formation of AlSb and GaSb do, or as nearly as the contact allows", "AlGaSb₂ is an ordered crystal, which stands for the alloy with equal parts", "a parent compound's calculated gap is 0.2 to 0.4 eV too narrow, so this crystal's is probably narrower than the real alloy's"], "caution": "Some of these results are doubtful; see the notes after them.", "electron_barrier_eV": 0.6, "hole_barrier_eV": 0.25, "hse06_band_gap_eV": 0.85, "interface_energy_J_per_m2": 0.49, "interface_energy_with_no_reservoir_J_per_m2": 0.55, "values_are": "means over the cells", "cells_without_a_result": 0, "barrier_standard_error_eV": 0.08, "barrier_standard_error_is": "from the difference between a cell's two interfaces", "chemical_potentials_against_the_elements_eV": {"Al": -0.3, "Ga": -0.23, "Sb": -0.23, "Nb": 0.0}, "cells": [{"contact_face": "(211)", "contact_strains_percent": [1.6, -6.7], "area_angstrom2": 76.0, "formula": "Al17Ga17Nb54Sb34", "electron_barrier_eV": 0.43, "hole_barrier_eV": 0.42, "interface_energy_J_per_m2": 0.39, "rough_electron_barriers_at_the_semiconductors_upper_and_lower_faces_from_the_field_in_its_middle_eV": [0.28, 0.57], "k_mesh": [4, 4, 1], "largest_force_eV_per_angstrom": 0.063, "relaxation_settled": true, "thickest_mixed_layer_angstrom": 0.0, "contact_atoms": 54, "contact_atoms_over_3.6_angstrom_from_the_semiconductors": 30, "structure_from_the_learned_potential": {"lattice_angstrom": [[8.716, 0.0, 0.0], [0.0, 8.716, 0.0], [1.547, -0.027, 37.249]], "species": ["Nb", "Nb", "Nb", "Nb", "Nb", "Nb", "Nb", "Nb", "Nb", "Nb", "Nb", "Nb", "Nb", "Nb", "Nb", "Nb", "Nb", "Nb", "Ga", "Ga", "Sb", "Sb", "Sb", "Sb", "Al", "Al", "Al", "Al", "Sb", "Sb", "Sb", "Sb", "Ga", "Ga", "Ga", "Ga", "Sb", "Sb", "Sb", "Sb", "Al", "Al", "Al", "Al", "Sb", "Sb", "Sb", "Sb", "Ga", "Ga", "Ga", "Ga", "Sb", "Sb", "Sb", "Sb", "Al", "Al", "Al", "Al", "Sb", "Sb", "Sb", "Sb", "Ga", "Ga", "Ga", "Ga", "Sb", "Sb", "Sb", "Sb", "Al", "Al", "Al", "Al", "Sb", "Sb", "Sb", "Sb", "Sb", "Sb", "Al", "Ga", "Ga", "Ga", "Nb", "Nb", "Nb", "Nb", "Nb", "Nb", "Nb", "Nb", "Nb", "Nb", "Nb", "Nb", "Nb", "Nb", "Nb", "Nb", "Nb", "Nb", "Nb", "Nb", "Nb", "Nb", "Nb", "Nb", "Nb", "Nb", "Nb", "Nb", "Nb", "Nb", "Nb", "Nb", "Nb", "Nb", "Nb", "Nb"], "cartesian_positions_angstrom": [[6.803, 6.537, -16.514], [6.803, 2.179, -16.514], [0.994, 6.538, -16.506], [0.994, 2.18, -16.506], [3.899, 6.537, -16.496], [3.899, 2.179, -16.495], [0.057, 4.359, -15.19], [0.057, 8.717, -15.19], [5.875, 8.715, -15.168], [5.875, 4.357, -15.168], [2.959, 8.716, -15.152], [2.959, 4.358, -15.152], [7.774, 2.18, -13.694], [7.774, 6.538, -13.694], [4.979, 6.538, -13.682], [4.978, 2.18, -13.682], [2.007, 2.182, -13.632], [2.007, 6.54, -13.632], [6.464, 8.715, -12.498], [6.464, 4.357, -12.498], [0.546, 4.362, -12.356], [0.546, 8.72, -12.356], [3.639, 8.72, -12.345], [3.639, 4.362, -12.345], [6.54, 6.535, -10.895], [6.541, 2.177, -10.895], [2.182, 6.534, -10.819], [2.182, 2.176, -10.82], [4.391, 6.541, -9.24], [4.391, 2.183, -9.24], [8.69, 2.178, -9.23], [8.689, 6.536, -9.23], [-0.013, -0.002, -7.694], [-0.013, 4.357, -7.694], [4.37, 0.003, -7.699], [4.37, 4.361, -7.699], [6.537, 8.716, -6.152], [6.537, 4.358, -6.152], [2.179, 0.0, -6.152], [2.179, 4.358, -6.152], [6.537, 6.537, -4.608], [6.537, 2.179, -4.608], [2.179, 6.537, -4.608], [2.179, 2.179, -4.608], [8.716, 6.537, -3.064], [0.0, 2.179, -3.064], [4.358, 6.537, -3.064], [4.358, 2.179, -3.064], [0.0, 0.0, -1.532], [0.0, 4.358, -1.532], [4.358, 0.0, -1.532], [4.358, 4.358, -1.532], [6.537, 8.716, 0.0], [6.537, 4.358, 0.0], [2.179, 0.0, 0.0], [2.179, 4.358, 0.0], [6.537, 6.537, 1.544], [6.537, 2.179, 1.544], [2.179, 6.537, 1.544], [2.179, 2.179, 1.544], [8.716, 6.537, 3.088], [0.0, 2.179, 3.088], [4.358, 6.537, 3.088], [4.358, 2.179, 3.088], [0.0, 0.0, 4.62], [0.0, 4.358, 4.62], [4.358, 0.0, 4.62], [4.358, 4.358, 4.62], [6.537, 8.716, 6.152], [6.537, 4.358, 6.152], [2.179, 0.0, 6.152], [2.179, 4.358, 6.152], [6.533, 6.541, 7.718], [6.533, 2.177, 7.717], [2.177, 6.539, 7.661], [2.177, 2.176, 7.661], [0.083, 6.513, 9.263], [0.082, 2.162, 9.263], [4.27, 2.186, 9.281], [4.269, 6.493, 9.282], [6.603, 8.693, 10.98], [6.586, 4.335, 10.997], [3.622, 4.332, 11.0], [0.892, 4.334, 11.006], [0.856, 8.692, 11.01], [3.606, 8.691, 11.012], [5.21, 6.518, 12.162], [5.21, 2.146, 12.163], [2.338, 2.134, 12.156], [8.203, 2.158, 12.167], [8.203, 6.511, 12.167], [2.338, 6.528, 12.158], [4.321, 4.331, 13.633], [4.312, 8.689, 13.638], [1.416, 4.331, 13.654], [1.39, 8.689, 13.671], [7.231, 8.689, 13.734], [7.244, 4.331, 13.738], [3.373, 2.149, 14.991], [3.372, 6.513, 14.992], [6.275, 2.152, 15.026], [6.275, 6.51, 15.027], [0.481, 6.507, 15.03], [0.482, 2.155, 15.029], [5.357, 8.689, 16.471], [5.359, 4.33, 16.47], [2.464, 8.689, 16.46], [2.466, 4.33, 16.456], [8.274, 8.689, 16.486], [8.278, 4.33, 16.485], [4.41, 6.51, 17.877], [4.409, 2.152, 17.878], [1.514, 6.51, 17.877], [1.514, 2.153, 17.877], [7.311, 6.51, 17.879], [7.311, 2.152, 17.88], [3.457, 4.331, 19.28], [3.457, 8.689, 19.281], [0.55, 4.331, 19.277], [0.55, 8.689, 19.278], [6.352, 4.33, 19.28], [6.352, 8.689, 19.28]]}, "structure_relaxed_in_r2scan": {"lattice_angstrom": [[8.716, 0.0, 0.0], [0.0, 8.716, 0.0], [1.539, -0.029, 37.188]], "species": ["Nb", "Nb", "Nb", "Nb", "Nb", "Nb", "Nb", "Nb", "Nb", "Nb", "Nb", "Nb", "Nb", "Nb", "Nb", "Nb", "Nb", "Nb", "Ga", "Ga", "Sb", "Sb", "Sb", "Sb", "Al", "Al", "Al", "Al", "Sb", "Sb", "Sb", "Sb", "Ga", "Ga", "Ga", "Ga", "Sb", "Sb", "Sb", "Sb", "Al", "Al", "Al", "Al", "Sb", "Sb", "Sb", "Sb", "Ga", "Ga", "Ga", "Ga", "Sb", "Sb", "Sb", "Sb", "Al", "Al", "Al", "Al", "Sb", "Sb", "Sb", "Sb", "Ga", "Ga", "Ga", "Ga", "Sb", "Sb", "Sb", "Sb", "Al", "Al", "Al", "Al", "Sb", "Sb", "Sb", "Sb", "Sb", "Sb", "Al", "Ga", "Ga", "Ga", "Nb", "Nb", "Nb", "Nb", "Nb", "Nb", "Nb", "Nb", "Nb", "Nb", "Nb", "Nb", "Nb", "Nb", "Nb", "Nb", "Nb", "Nb", "Nb", "Nb", "Nb", "Nb", "Nb", "Nb", "Nb", "Nb", "Nb", "Nb", "Nb", "Nb", "Nb", "Nb", "Nb", "Nb", "Nb", "Nb"], "cartesian_positions_angstrom": [[6.809, 6.541, -16.517], [6.809, 2.183, -16.517], [1.002, 6.54, -16.51], [1.002, 2.184, -16.51], [3.913, 6.542, -16.51], [3.913, 2.182, -16.51], [0.077, 4.362, -15.176], [0.08, 8.72, -15.177], [5.905, 8.72, -15.178], [5.903, 4.362, -15.177], [2.993, 8.72, -15.175], [2.996, 4.362, -15.177], [7.834, 2.182, -13.735], [7.834, 6.542, -13.735], [5.064, 6.542, -13.708], [5.064, 2.182, -13.708], [2.064, 2.183, -13.636], [2.064, 6.541, -13.636], [6.535, 8.72, -12.482], [6.536, 4.362, -12.482], [0.596, 4.362, -12.339], [0.596, 8.72, -12.339], [3.722, 8.72, -12.392], [3.724, 4.362, -12.395], [6.535, 6.539, -10.892], [6.535, 2.184, -10.892], [2.174, 6.54, -10.833], [2.174, 2.181, -10.833], [4.374, 6.539, -9.241], [4.374, 2.181, -9.241], [8.691, 2.18, -9.231], [8.691, 6.539, -9.231], [-0.012, 0.001, -7.686], [-0.012, 4.359, -7.687], [4.368, 0.002, -7.694], [4.368, 4.36, -7.694], [6.537, 8.716, -6.152], [6.537, 4.358, -6.152], [2.179, 0.0, -6.152], [2.179, 4.358, -6.152], [6.537, 6.537, -4.608], [6.537, 2.179, -4.608], [2.179, 6.537, -4.608], [2.179, 2.179, -4.608], [8.716, 6.537, -3.064], [0.0, 2.179, -3.064], [4.358, 6.537, -3.064], [4.358, 2.179, -3.064], [0.0, 0.0, -1.532], [0.0, 4.358, -1.532], [4.358, 0.0, -1.532], [4.358, 4.358, -1.532], [6.537, 8.716, 0.0], [6.537, 4.358, 0.0], [2.179, 0.0, 0.0], [2.179, 4.358, 0.0], [6.537, 6.537, 1.544], [6.537, 2.179, 1.544], [2.179, 6.537, 1.544], [2.179, 2.179, 1.544], [8.716, 6.537, 3.088], [0.0, 2.179, 3.088], [4.358, 6.537, 3.088], [4.358, 2.179, 3.088], [0.0, 0.0, 4.62], [0.0, 4.358, 4.62], [4.358, 0.0, 4.62], [4.358, 4.358, 4.62], [6.537, 8.716, 6.152], [6.537, 4.358, 6.152], [2.179, 0.0, 6.152], [2.179, 4.358, 6.152], [6.492, 6.539, 7.747], [6.492, 2.178, 7.747], [2.116, 6.54, 7.678], [2.116, 2.175, 7.678], [0.017, 6.515, 9.282], [0.017, 2.185, 9.282], [4.205, 2.167, 9.304], [4.205, 6.518, 9.304], [6.594, 8.695, 10.951], [6.567, 4.337, 10.99], [3.638, 4.339, 10.969], [0.927, 4.338, 10.988], [0.887, 8.696, 10.998], [3.587, 8.696, 11.005], [5.233, 6.53, 12.185], [5.233, 2.144, 12.184], [2.409, 2.152, 12.234], [8.262, 2.162, 12.179], [8.262, 6.509, 12.18], [2.408, 6.518, 12.236], [4.41, 4.336, 13.618], [4.402, 8.694, 13.635], [1.508, 4.334, 13.642], [1.493, 8.693, 13.649], [7.318, 8.693, 13.688], [7.318, 4.335, 13.704], [3.472, 2.156, 14.993], [3.472, 6.512, 14.993], [6.372, 2.152, 15.016], [6.372, 6.517, 15.016], [0.581, 6.51, 14.989], [0.581, 2.158, 14.989], [5.406, 8.692, 16.463], [5.408, 4.334, 16.457], [2.505, 8.692, 16.454], [2.505, 4.334, 16.452], [8.307, 8.692, 16.454], [8.308, 4.334, 16.457], [4.449, 6.512, 17.843], [4.449, 2.155, 17.843], [1.553, 6.514, 17.836], [1.553, 2.153, 17.836], [7.36, 6.512, 17.809], [7.36, 2.155, 17.809], [3.502, 4.334, 19.212], [3.499, 8.692, 19.214], [0.597, 4.333, 19.206], [0.596, 8.692, 19.208], [6.394, 4.334, 19.204], [6.394, 8.692, 19.204]]}}, {"contact_face": "(100)", "contact_strains_percent": [4.3, 4.3], "area_angstrom2": 95.0, "formula": "Al21Ga21Nb65Sb46", "electron_barrier_eV": 0.72, "hole_barrier_eV": 0.12, "interface_energy_J_per_m2": 0.38, "rough_electron_barriers_at_the_semiconductors_upper_and_lower_faces_from_the_field_in_its_middle_eV": [1.0, 0.45], "k_mesh": [4, 4, 1], "largest_force_eV_per_angstrom": 0.047, "relaxation_settled": true, "thickest_mixed_layer_angstrom": 1.5, "contact_atoms": 65, "contact_atoms_over_3.6_angstrom_from_the_semiconductors": 32, "structure_from_the_learned_potential": {"lattice_angstrom": [[4.358, 8.716, 0.0], [-8.716, 4.358, 0.0], [-2.011, 0.876, 38.937]], "species": ["Nb", "Nb", "Nb", "Nb", "Nb", "Nb", "Nb", "Nb", "Nb", "Nb", "Nb", "Nb", "Nb", "Nb", "Nb", "Nb", "Nb", "Nb", "Nb", "Nb", "Nb", "Nb", "Nb", "Nb", "Al", "Al", "Al", "Sb", "Sb", "Sb", "Sb", "Sb", "Nb", "Ga", "Al", "Al", "Sb", "Sb", "Sb", "Sb", "Sb", "Ga", "Ga", "Ga", "Ga", "Ga", "Sb", "Sb", "Sb", "Sb", "Sb", "Al", "Al", "Al", "Al", "Al", "Sb", "Sb", "Sb", "Sb", "Sb", "Ga", "Ga", "Ga", "Ga", "Ga", "Sb", "Sb", "Sb", "Sb", "Sb", "Al", "Al", "Al", "Al", "Al", "Sb", "Sb", "Sb", "Sb", "Sb", "Ga", "Ga", "Ga", "Ga", "Ga", "Sb", "Sb", "Sb", "Sb", "Sb", "Al", "Al", "Al", "Al", "Al", "Sb", "Sb", "Sb", "Sb", "Sb", "Ga", "Ga", "Ga", "Al", "Sb", "Sb", "Sb", "Sb", "Sb", "Sb", "Ga", "Ga", "Nb", "Nb", "Nb", "Nb", "Nb", "Nb", "Nb", "Nb", "Nb", "Nb", "Nb", "Nb", "Nb", "Nb", "Nb", "Nb", "Nb", "Nb", "Nb", "Nb", "Nb", "Nb", "Nb", "Nb", "Nb", "Nb", "Nb", "Nb", "Nb", "Nb", "Nb", "Nb", "Nb", "Nb", "Nb", "Nb", "Nb", "Nb", "Nb", "Nb"], "cartesian_positions_angstrom": [[0.342, 5.559, -16.99], [-2.94, 4.458, -16.959], [-7.288, 6.636, -16.949], [-0.788, 8.821, -16.945], [-1.866, 1.176, -16.94], [-6.22, 3.353, -16.934], [-4.033, 7.733, -16.914], [-5.129, 10.991, -16.903], [-0.712, 3.356, -15.395], [-1.861, 6.647, -15.382], [-8.406, 4.422, -15.355], [-4.053, 2.254, -15.338], [1.411, 7.763, -15.346], [-5.017, 5.5, -15.342], [-2.989, 9.905, -15.311], [-6.15, 8.833, -15.327], [-7.108, 6.534, -13.931], [0.351, 5.61, -13.929], [-0.86, 8.789, -13.791], [-2.713, 4.34, -13.858], [-6.238, 3.396, -13.724], [-1.902, 1.31, -13.718], [-5.194, 10.996, -13.695], [-4.061, 7.661, -13.668], [-0.384, 3.35, -12.548], [-4.143, 2.372, -12.474], [-4.656, 5.213, -12.37], [-8.488, 4.525, -12.368], [1.291, 7.921, -12.315], [-2.952, 9.898, -12.294], [-1.833, 6.487, -12.258], [-6.368, 8.76, -12.16], [-6.673, 6.16, -11.097], [-2.083, 2.135, -10.864], [-6.326, 3.417, -10.634], [2.192, 6.42, -10.292], [-4.298, 2.192, -9.298], [0.03, 2.234, -9.217], [-4.616, 6.457, -9.322], [-0.251, 6.468, -9.265], [-4.151, 10.976, -9.147], [-4.313, 4.375, -7.718], [-4.326, 8.679, -7.749], [-0.023, 0.057, -7.642], [-0.018, 4.407, -7.657], [-0.007, 8.638, -7.74], [-6.537, 4.358, -6.152], [2.179, 4.358, -6.152], [2.179, 8.716, -6.152], [-2.179, 4.358, -6.152], [-2.179, 8.716, -6.152], [-2.179, 10.896, -4.608], [-6.537, 6.537, -4.608], [2.179, 6.537, -4.608], [-2.179, 2.179, -4.608], [-2.179, 6.537, -4.608], [-4.358, 2.179, -3.064], [-4.358, 6.537, -3.064], [-4.358, 10.896, -3.064], [0.0, 2.179, -3.064], [0.0, 6.537, -3.064], [-4.358, 4.358, -1.532], [-4.358, 8.716, -1.532], [0.0, 0.0, -1.532], [0.0, 4.358, -1.532], [0.0, 8.716, -1.532], [-6.537, 4.358, 0.0], [2.179, 4.358, 0.0], [2.179, 8.716, 0.0], [-2.179, 4.358, 0.0], [-2.179, 8.716, 0.0], [-2.179, 10.896, 1.544], [-6.537, 6.537, 1.544], [2.179, 6.537, 1.544], [-2.179, 2.179, 1.544], [-2.179, 6.537, 1.544], [-4.358, 2.179, 3.088], [-4.358, 6.537, 3.088], [-4.358, 10.896, 3.088], [0.0, 2.179, 3.088], [0.0, 6.537, 3.088], [-4.358, 4.358, 4.62], [-4.358, 8.716, 4.62], [0.0, 0.0, 4.62], [0.0, 4.358, 4.62], [0.0, 8.716, 4.62], [-6.537, 4.358, 6.152], [2.179, 4.358, 6.152], [2.179, 8.716, 6.152], [-2.179, 4.358, 6.152], [-2.179, 8.716, 6.152], [-2.279, 10.864, 7.68], [-6.425, 6.572, 7.715], [2.256, 6.543, 7.702], [-2.176, 2.191, 7.73], [-2.304, 6.512, 7.705], [-0.028, 6.486, 9.127], [-4.356, 10.634, 9.309], [-4.353, 6.786, 9.366], [-0.066, 10.86, 9.216], [0.05, 2.324, 9.242], [-7.802, 4.29, 9.978], [-5.326, 4.463, 10.306], [-0.386, 8.606, 10.787], [0.327, 4.495, 10.919], [-6.075, 8.428, 12.394], [-2.869, 9.741, 12.45], [1.618, 7.471, 12.464], [-1.91, 6.313, 12.509], [-8.293, 4.358, 12.627], [-3.829, 2.201, 12.667], [-5.018, 5.334, 12.781], [-0.703, 3.067, 12.886], [-0.657, 8.591, 13.792], [0.397, 5.284, 13.884], [-5.029, 10.74, 14.004], [-6.103, 3.157, 14.038], [-3.929, 7.556, 14.058], [-1.775, 0.946, 14.124], [-7.18, 6.424, 14.175], [-2.846, 4.272, 14.22], [1.484, 7.486, 15.523], [-2.823, 9.704, 15.551], [-1.724, 6.463, 15.568], [-6.116, 8.632, 15.577], [-5.025, 5.345, 15.621], [-8.302, 4.208, 15.653], [-3.957, 2.036, 15.655], [-0.66, 3.16, 15.656], [-0.657, 8.589, 17.131], [0.437, 5.355, 17.152], [-5.029, 10.775, 17.174], [-3.912, 7.54, 17.192], [-6.117, 3.14, 17.202], [-1.762, 0.952, 17.228], [-7.189, 6.435, 17.23], [-2.836, 4.262, 17.246], [-6.087, 8.625, 18.807], [-5.007, 5.346, 18.824], [-1.716, 6.445, 18.79], [-0.638, 3.166, 18.829], [-8.278, 4.234, 18.825], [-2.821, 9.692, 18.792], [-3.921, 2.047, 18.822], [1.536, 7.508, 18.794], [0.486, 5.345, 20.374], [-7.16, 6.434, 20.384], [-3.887, 7.533, 20.36], [-2.802, 4.247, 20.367], [-1.709, 0.964, 20.389], [-4.982, 10.783, 20.389], [-6.078, 3.146, 20.388], [-0.615, 8.6, 20.37]]}, "structure_relaxed_in_r2scan": {"lattice_angstrom": [[4.358, 8.716, 0.0], [-8.716, 4.358, 0.0], [-2.049, 0.877, 38.921]], "species": ["Nb", "Nb", "Nb", "Nb", "Nb", "Nb", "Nb", "Nb", "Nb", "Nb", "Nb", "Nb", "Nb", "Nb", "Nb", "Nb", "Nb", "Nb", "Nb", "Nb", "Nb", "Nb", "Nb", "Nb", "Al", "Al", "Al", "Sb", "Sb", "Sb", "Sb", "Sb", "Nb", "Ga", "Al", "Al", "Sb", "Sb", "Sb", "Sb", "Sb", "Ga", "Ga", "Ga", "Ga", "Ga", "Sb", "Sb", "Sb", "Sb", "Sb", "Al", "Al", "Al", "Al", "Al", "Sb", "Sb", "Sb", "Sb", "Sb", "Ga", "Ga", "Ga", "Ga", "Ga", "Sb", "Sb", "Sb", "Sb", "Sb", "Al", "Al", "Al", "Al", "Al", "Sb", "Sb", "Sb", "Sb", "Sb", "Ga", "Ga", "Ga", "Ga", "Ga", "Sb", "Sb", "Sb", "Sb", "Sb", "Al", "Al", "Al", "Al", "Al", "Sb", "Sb", "Sb", "Sb", "Sb", "Ga", "Ga", "Ga", "Al", "Sb", "Sb", "Sb", "Sb", "Sb", "Sb", "Ga", "Ga", "Nb", "Nb", "Nb", "Nb", "Nb", "Nb", "Nb", "Nb", "Nb", "Nb", "Nb", "Nb", "Nb", "Nb", "Nb", "Nb", "Nb", "Nb", "Nb", "Nb", "Nb", "Nb", "Nb", "Nb", "Nb", "Nb", "Nb", "Nb", "Nb", "Nb", "Nb", "Nb", "Nb", "Nb", "Nb", "Nb", "Nb", "Nb", "Nb", "Nb"], "cartesian_positions_angstrom": [[0.379, 5.568, -17.014], [-2.92, 4.443, -16.999], [-7.249, 6.642, -16.947], [-0.743, 8.799, -16.987], [-1.84, 1.183, -16.984], [-6.194, 3.356, -16.988], [-4.013, 7.742, -16.955], [-5.089, 10.979, -16.94], [-0.678, 3.351, -15.439], [-1.826, 6.628, -15.434], [-8.353, 4.44, -15.412], [-4.018, 2.236, -15.4], [1.451, 7.745, -15.385], [-5.001, 5.513, -15.398], [-2.933, 9.903, -15.357], [-6.124, 8.827, -15.369], [-7.065, 6.542, -13.937], [0.394, 5.588, -13.977], [-0.798, 8.762, -13.889], [-2.723, 4.321, -13.979], [-6.212, 3.384, -13.865], [-1.841, 1.297, -13.782], [-5.107, 11.015, -13.778], [-3.992, 7.698, -13.768], [-0.366, 3.364, -12.561], [-4.145, 2.354, -12.514], [-4.692, 5.242, -12.475], [-8.439, 4.531, -12.39], [1.342, 7.916, -12.344], [-2.868, 9.909, -12.31], [-1.817, 6.434, -12.347], [-6.264, 8.787, -12.243], [-6.682, 6.229, -11.071], [-2.064, 2.017, -10.962], [-6.317, 3.451, -10.699], [2.071, 6.387, -10.277], [-4.318, 2.164, -9.37], [-0.032, 2.226, -9.208], [-4.796, 6.475, -9.181], [-0.354, 6.445, -9.225], [-4.215, 10.995, -9.217], [-4.3, 4.316, -7.72], [-4.332, 8.739, -7.731], [-0.029, 0.021, -7.632], [-0.012, 4.4, -7.634], [-0.002, 8.619, -7.734], [-6.537, 4.358, -6.152], [2.179, 4.358, -6.152], [2.179, 8.716, -6.152], [-2.179, 4.358, -6.152], [-2.179, 8.716, -6.152], [-2.179, 10.896, -4.608], [-6.537, 6.537, -4.608], [2.179, 6.537, -4.608], [-2.179, 2.179, -4.608], [-2.179, 6.537, -4.608], [-4.358, 2.179, -3.064], [-4.358, 6.537, -3.064], [-4.358, 10.896, -3.064], [0.0, 2.179, -3.064], [0.0, 6.537, -3.064], [-4.358, 4.358, -1.532], [-4.358, 8.716, -1.532], [0.0, 0.0, -1.532], [0.0, 4.358, -1.532], [0.0, 8.716, -1.532], [-6.537, 4.358, 0.0], [2.179, 4.358, 0.0], [2.179, 8.716, 0.0], [-2.179, 4.358, 0.0], [-2.179, 8.716, 0.0], [-2.179, 10.896, 1.544], [-6.537, 6.537, 1.544], [2.179, 6.537, 1.544], [-2.179, 2.179, 1.544], [-2.179, 6.537, 1.544], [-4.358, 2.179, 3.088], [-4.358, 6.537, 3.088], [-4.358, 10.896, 3.088], [0.0, 2.179, 3.088], [0.0, 6.537, 3.088], [-4.358, 4.358, 4.62], [-4.358, 8.716, 4.62], [0.0, 0.0, 4.62], [0.0, 4.358, 4.62], [0.0, 8.716, 4.62], [-6.537, 4.358, 6.152], [2.179, 4.358, 6.152], [2.179, 8.716, 6.152], [-2.179, 4.358, 6.152], [-2.179, 8.716, 6.152], [-2.284, 10.865, 7.682], [-6.431, 6.573, 7.731], [2.236, 6.553, 7.696], [-2.2, 2.189, 7.72], [-2.31, 6.505, 7.712], [-0.032, 6.486, 9.174], [-4.381, 10.632, 9.297], [-4.339, 6.852, 9.404], [-0.074, 10.902, 9.238], [0.018, 2.307, 9.232], [-7.829, 4.282, 9.983], [-5.351, 4.502, 10.308], [-0.399, 8.647, 10.786], [0.312, 4.46, 10.924], [-6.06, 8.458, 12.422], [-2.799, 9.755, 12.431], [1.606, 7.466, 12.488], [-1.864, 6.351, 12.504], [-8.272, 4.36, 12.625], [-3.737, 2.208, 12.631], [-4.972, 5.37, 12.753], [-0.704, 3.057, 12.873], [-0.615, 8.616, 13.849], [0.416, 5.293, 13.94], [-4.986, 10.75, 14.006], [-6.054, 3.182, 14.026], [-3.898, 7.571, 14.088], [-1.728, 0.944, 14.178], [-7.16, 6.43, 14.166], [-2.811, 4.295, 14.233], [1.525, 7.499, 15.535], [-2.798, 9.71, 15.529], [-1.712, 6.453, 15.583], [-6.093, 8.624, 15.553], [-4.99, 5.35, 15.623], [-8.254, 4.228, 15.633], [-3.91, 2.067, 15.648], [-0.639, 3.163, 15.66], [-0.643, 8.594, 17.122], [0.47, 5.342, 17.141], [-4.997, 10.769, 17.154], [-3.9, 7.546, 17.173], [-6.095, 3.153, 17.161], [-1.729, 0.945, 17.232], [-7.156, 6.438, 17.193], [-2.821, 4.266, 17.244], [-6.073, 8.618, 18.778], [-4.994, 5.345, 18.806], [-1.691, 6.438, 18.772], [-0.627, 3.157, 18.819], [-8.27, 4.233, 18.808], [-2.798, 9.703, 18.753], [-3.916, 2.043, 18.79], [1.544, 7.498, 18.74], [0.488, 5.349, 20.336], [-7.168, 6.434, 20.348], [-3.889, 7.534, 20.296], [-2.796, 4.241, 20.337], [-1.721, 0.961, 20.359], [-4.986, 10.772, 20.323], [-6.085, 3.14, 20.344], [-0.602, 8.597, 20.342]]}}, {"contact_face": "(110)", "contact_strains_percent": [2.2, -3.6], "area_angstrom2": 114.0, "formula": "Al24Ga25Nb84Sb55", "electron_barrier_eV": 0.55, "hole_barrier_eV": 0.3, "interface_energy_J_per_m2": 0.57, "k_mesh": [4, 2, 1], "largest_force_eV_per_angstrom": 0.052, "relaxation_settled": true, "thickest_mixed_layer_angstrom": 0.4, "contact_atoms": 84, "contact_atoms_over_3.6_angstrom_from_the_semiconductors": 39, "structure_from_the_learned_potential": {"lattice_angstrom": [[-8.716, 0.0, 0.0], [-4.358, -13.075, 0.0], [-3.328, -3.924, 39.436]], "species": ["Nb", "Nb", "Nb", "Nb", "Nb", "Nb", "Nb", "Nb", "Nb", "Nb", "Nb", "Nb", "Nb", "Nb", "Nb", "Nb", "Nb", "Nb", "Sb", "Nb", "Nb", "Sb", "Nb", "Nb", "Sb", "Sb", "Nb", "Nb", "Nb", "Nb", "Al", "Al", "Sb", "Sb", "Sb", "Al", "Al", "Al", "Al", "Sb", "Sb", "Sb", "Sb", "Sb", "Sb", "Ga", "Ga", "Ga", "Ga", "Ga", "Ga", "Sb", "Sb", "Sb", "Sb", "Sb", "Sb", "Al", "Al", "Al", "Al", "Al", "Al", "Sb", "Sb", "Sb", "Sb", "Sb", "Sb", "Ga", "Ga", "Ga", "Ga", "Ga", "Ga", "Sb", "Sb", "Sb", "Sb", "Sb", "Sb", "Al", "Al", "Al", "Al", "Al", "Al", "Sb", "Sb", "Sb", "Sb", "Sb", "Sb", "Ga", "Ga", "Ga", "Ga", "Ga", "Ga", "Sb", "Sb", "Sb", "Sb", "Sb", "Sb", "Al", "Al", "Al", "Al", "Al", "Al", "Sb", "Sb", "Sb", "Sb", "Sb", "Sb", "Ga", "Ga", "Sb", "Ga", "Sb", "Ga", "Ga", "Sb", "Ga", "Ga", "Sb", "Nb", "Nb", "Nb", "Nb", "Nb", "Nb", "Nb", "Nb", "Nb", "Sb", "Nb", "Sb", "Nb", "Nb", "Nb", "Nb", "Nb", "Nb", "Nb", "Nb", "Nb", "Nb", "Nb", "Nb", "Nb", "Nb", "Nb", "Nb", "Nb", "Nb", "Nb", "Nb", "Nb", "Nb", "Nb", "Nb", "Nb", "Nb", "Nb", "Nb", "Nb", "Nb", "Nb", "Nb", "Nb", "Nb", "Nb", "Nb", "Nb", "Nb", "Nb", "Nb", "Nb", "Nb", "Nb", "Nb", "Nb", "Nb", "Nb", "Nb"], "cartesian_positions_angstrom": [[-0.86, -1.76, -16.03], [-9.949, -8.7, -15.959], [-5.98, -12.165, -15.953], [-3.605, -10.45, -15.938], [-3.97, -0.904, -15.97], [-6.829, -9.52, -15.924], [-3.037, -3.566, -15.924], [-9.177, -11.346, -15.948], [-7.771, -6.878, -15.888], [-7.176, -0.048, -15.923], [-4.45, -7.767, -15.862], [-6.296, -2.671, -15.871], [-8.627, -4.357, -15.784], [-5.37, -5.214, -15.741], [-2.155, -6.101, -15.744], [-5.164, -9.82, -13.671], [-7.524, -11.754, -13.669], [-5.455, -0.566, -13.684], [-8.182, -2.158, -13.619], [-10.793, -11.026, -13.586], [-2.309, -1.283, -13.582], [-6.291, -7.234, -13.542], [-8.488, -9.197, -13.526], [-4.402, -12.546, -13.544], [-4.437, -3.178, -13.436], [-11.306, -8.349, -13.399], [-3.783, -5.878, -13.346], [-1.627, -4.034, -13.311], [-9.138, -6.412, -13.281], [-6.894, -4.524, -13.239], [-9.074, -11.286, -11.524], [-4.204, -10.862, -11.396], [-6.875, 0.006, -11.356], [-6.768, -9.57, -11.287], [-6.361, -12.814, -11.214], [-2.097, -5.481, -10.995], [-2.126, -2.593, -10.883], [-6.554, -2.86, -10.878], [-6.643, -5.75, -10.86], [-4.334, -6.419, -9.525], [-8.792, -6.487, -9.392], [-4.359, -2.306, -9.322], [-8.693, -2.273, -9.258], [-9.404, -10.893, -8.935], [-12.343, -10.836, -8.858], [-8.748, -8.601, -7.711], [-8.723, -4.395, -7.688], [-4.325, -8.523, -7.737], [-4.356, -4.395, -7.719], [-4.396, -0.134, -7.71], [0.034, -0.11, -7.688], [-10.896, -8.716, -6.152], [-2.179, -4.358, -6.152], [-6.537, -8.716, -6.152], [-6.537, -4.358, -6.152], [-6.537, 0.0, -6.152], [-2.179, 0.0, -6.152], [-10.896, -10.896, -4.608], [-2.179, -6.537, -4.608], [-6.537, -10.896, -4.608], [-6.537, -6.537, -4.608], [-6.537, -2.179, -4.608], [-2.179, -2.179, -4.608], [-8.716, -10.896, -3.064], [-8.716, -6.537, -3.064], [-4.358, -10.896, -3.064], [-4.358, -6.537, -3.064], [-4.358, -2.179, -3.064], [-8.716, -2.179, -3.064], [-8.716, -8.716, -1.532], [-8.716, -4.358, -1.532], [-4.358, -8.716, -1.532], [-4.358, -4.358, -1.532], [-4.358, 0.0, -1.532], [0.0, 0.0, -1.532], [-10.896, -8.716, 0.0], [-2.179, -4.358, 0.0], [-6.537, -8.716, 0.0], [-6.537, -4.358, 0.0], [-6.537, 0.0, 0.0], [-2.179, 0.0, 0.0], [-10.896, -10.896, 1.544], [-2.179, -6.537, 1.544], [-6.537, -10.896, 1.544], [-6.537, -6.537, 1.544], [-6.537, -2.179, 1.544], [-2.179, -2.179, 1.544], [-8.716, -10.896, 3.088], [-8.716, -6.537, 3.088], [-4.358, -10.896, 3.088], [-4.358, -6.537, 3.088], [-4.358, -2.179, 3.088], [-8.716, -2.179, 3.088], [-8.716, -8.716, 4.62], [-8.716, -4.358, 4.62], [-4.358, -8.716, 4.62], [-4.358, -4.358, 4.62], [-4.358, 0.0, 4.62], [0.0, 0.0, 4.62], [-10.896, -8.716, 6.152], [-2.179, -4.358, 6.152], [-6.537, -8.716, 6.152], [-6.537, -4.358, 6.152], [-6.537, 0.0, 6.152], [-2.179, 0.0, 6.152], [-11.067, -10.904, 7.691], [-2.038, -6.588, 7.745], [-6.552, -10.906, 7.7], [-6.36, -6.503, 7.684], [-6.658, -2.17, 7.731], [-2.236, -2.169, 7.719], [-8.837, -11.538, 9.102], [-4.456, -1.419, 9.155], [-4.462, -10.48, 9.25], [-8.828, -2.453, 9.311], [-8.477, -6.476, 9.236], [-4.188, -6.309, 9.283], [-4.561, -12.977, 9.898], [-8.647, -4.677, 11.303], [-10.575, -8.818, 11.566], [-2.686, -5.88, 11.632], [-5.659, -4.327, 11.688], [-5.052, -7.411, 11.624], [-7.9, -7.552, 11.631], [-6.487, -12.963, 11.792], [-9.028, -11.203, 11.784], [-4.442, -1.584, 11.864], [-11.491, -12.957, 11.871], [-9.689, -6.551, 13.699], [-7.458, -4.738, 13.883], [-3.314, -8.147, 13.86], [-8.726, -9.168, 13.867], [-8.123, -2.134, 13.96], [-6.511, -7.334, 13.896], [-11.05, -10.836, 13.928], [-4.232, -5.622, 13.936], [-4.64, -12.675, 14.042], [-5.516, -9.983, 14.042], [-7.796, -11.763, 14.082], [-1.826, -3.9, 14.108], [-2.637, -1.271, 14.143], [-4.978, -3.01, 14.135], [-5.736, -0.414, 14.132], [-10.351, -8.672, 16.236], [-8.082, -6.968, 16.246], [-2.516, -6.106, 16.269], [-5.75, -5.248, 16.326], [-4.85, -7.816, 16.307], [-6.614, -2.62, 16.382], [-7.418, 0.027, 16.376], [-9.451, -11.261, 16.375], [-8.874, -4.386, 16.388], [-1.019, -1.735, 16.421], [-3.863, -10.415, 16.391], [-6.22, -12.167, 16.437], [-7.184, -9.527, 16.397], [-4.217, -0.838, 16.486], [-3.419, -3.494, 16.507], [-8.173, -2.183, 18.739], [-1.786, -3.942, 18.76], [-4.108, -5.681, 18.725], [-11.008, -10.852, 18.78], [-4.642, -12.599, 18.757], [-2.63, -1.297, 18.801], [-5.007, -3.048, 18.811], [-7.302, -4.838, 18.758], [-9.641, -6.552, 18.702], [-3.224, -8.264, 18.718], [-5.517, -9.99, 18.754], [-7.831, -11.714, 18.791], [-5.819, -0.403, 18.788], [-6.433, -7.429, 18.714], [-8.758, -9.117, 18.776], [-1.018, -1.744, 21.15], [-3.377, -3.488, 21.155], [-5.753, -5.256, 21.09], [-3.933, -10.426, 21.166], [-6.204, -12.176, 21.168], [-4.19, -0.816, 21.181], [-6.561, -2.607, 21.132], [-8.926, -4.405, 21.156], [-2.534, -6.124, 21.131], [-4.805, -7.868, 21.138], [-7.12, -9.597, 21.229], [-9.44, -11.273, 21.178], [-7.368, 0.029, 21.129], [-8.019, -7.021, 21.137], [-10.324, -8.692, 21.228]]}, "structure_relaxed_in_r2scan": {"lattice_angstrom": [[-8.716, 0.0, 0.0], [-4.358, -13.075, 0.0], [-3.326, -3.906, 39.409]], "species": ["Nb", "Nb", "Nb", "Nb", "Nb", "Nb", "Nb", "Nb", "Nb", "Nb", "Nb", "Nb", "Nb", "Nb", "Nb", "Nb", "Nb", "Nb", "Sb", "Nb", "Nb", "Sb", "Nb", "Nb", "Sb", "Sb", "Nb", "Nb", "Nb", "Nb", "Al", "Al", "Sb", "Sb", "Sb", "Al", "Al", "Al", "Al", "Sb", "Sb", "Sb", "Sb", "Sb", "Sb", "Ga", "Ga", "Ga", "Ga", "Ga", "Ga", "Sb", "Sb", "Sb", "Sb", "Sb", "Sb", "Al", "Al", "Al", "Al", "Al", "Al", "Sb", "Sb", "Sb", "Sb", "Sb", "Sb", "Ga", "Ga", "Ga", "Ga", "Ga", "Ga", "Sb", "Sb", "Sb", "Sb", "Sb", "Sb", "Al", "Al", "Al", "Al", "Al", "Al", "Sb", "Sb", "Sb", "Sb", "Sb", "Sb", "Ga", "Ga", "Ga", "Ga", "Ga", "Ga", "Sb", "Sb", "Sb", "Sb", "Sb", "Sb", "Al", "Al", "Al", "Al", "Al", "Al", "Sb", "Sb", "Sb", "Sb", "Sb", "Sb", "Ga", "Ga", "Sb", "Ga", "Sb", "Ga", "Ga", "Sb", "Ga", "Ga", "Sb", "Nb", "Nb", "Nb", "Nb", "Nb", "Nb", "Nb", "Nb", "Nb", "Sb", "Nb", "Sb", "Nb", "Nb", "Nb", "Nb", "Nb", "Nb", "Nb", "Nb", "Nb", "Nb", "Nb", "Nb", "Nb", "Nb", "Nb", "Nb", "Nb", "Nb", "Nb", "Nb", "Nb", "Nb", "Nb", "Nb", "Nb", "Nb", "Nb", "Nb", "Nb", "Nb", "Nb", "Nb", "Nb", "Nb", "Nb", "Nb", "Nb", "Nb", "Nb", "Nb", "Nb", "Nb", "Nb", "Nb", "Nb", "Nb", "Nb", "Nb"], "cartesian_positions_angstrom": [[-0.846, -1.746, -16.022], [-9.956, -8.701, -15.996], [-5.978, -12.167, -15.924], [-3.622, -10.442, -15.947], [-3.978, -0.933, -15.925], [-6.841, -9.519, -15.933], [-3.041, -3.587, -15.925], [-9.168, -11.37, -15.96], [-7.773, -6.871, -15.909], [-7.167, -0.045, -15.916], [-4.476, -7.756, -15.901], [-6.278, -2.699, -15.894], [-8.631, -4.351, -15.787], [-5.372, -5.221, -15.764], [-2.155, -6.107, -15.745], [-5.136, -9.868, -13.7], [-7.556, -11.743, -13.638], [-5.462, -0.524, -13.684], [-8.167, -2.186, -13.642], [-10.854, -11.036, -13.554], [-2.3, -1.275, -13.553], [-6.306, -7.281, -13.568], [-8.538, -9.211, -13.568], [-4.4, -12.558, -13.516], [-4.451, -3.141, -13.442], [-11.342, -8.317, -13.496], [-3.837, -5.844, -13.364], [-1.648, -4.041, -13.307], [-9.156, -6.399, -13.305], [-6.892, -4.567, -13.236], [-9.113, -11.262, -11.493], [-4.222, -10.857, -11.365], [-6.874, 0.021, -11.342], [-6.778, -9.549, -11.356], [-6.346, -12.79, -11.204], [-2.12, -5.504, -11.002], [-2.153, -2.57, -10.898], [-6.554, -2.859, -10.904], [-6.621, -5.78, -10.879], [-4.333, -6.42, -9.507], [-8.789, -6.485, -9.413], [-4.371, -2.298, -9.319], [-8.698, -2.277, -9.273], [-9.414, -10.87, -8.915], [-12.347, -10.826, -8.839], [-8.743, -8.584, -7.704], [-8.721, -4.394, -7.689], [-4.33, -8.515, -7.717], [-4.355, -4.378, -7.709], [-4.391, -0.126, -7.71], [0.033, -0.114, -7.688], [-10.896, -8.716, -6.152], [-2.179, -4.358, -6.152], [-6.537, -8.716, -6.152], [-6.537, -4.358, -6.152], [-6.537, 0.0, -6.152], [-2.179, 0.0, -6.152], [-10.896, -10.896, -4.608], [-2.179, -6.537, -4.608], [-6.537, -10.896, -4.608], [-6.537, -6.537, -4.608], [-6.537, -2.179, -4.608], [-2.179, -2.179, -4.608], [-8.716, -10.896, -3.064], [-8.716, -6.537, -3.064], [-4.358, -10.896, -3.064], [-4.358, -6.537, -3.064], [-4.358, -2.179, -3.064], [-8.716, -2.179, -3.064], [-8.716, -8.716, -1.532], [-8.716, -4.358, -1.532], [-4.358, -8.716, -1.532], [-4.358, -4.358, -1.532], [-4.358, 0.0, -1.532], [0.0, 0.0, -1.532], [-10.896, -8.716, 0.0], [-2.179, -4.358, 0.0], [-6.537, -8.716, 0.0], [-6.537, -4.358, 0.0], [-6.537, 0.0, 0.0], [-2.179, 0.0, 0.0], [-10.896, -10.896, 1.544], [-2.179, -6.537, 1.544], [-6.537, -10.896, 1.544], [-6.537, -6.537, 1.544], [-6.537, -2.179, 1.544], [-2.179, -2.179, 1.544], [-8.716, -10.896, 3.088], [-8.716, -6.537, 3.088], [-4.358, -10.896, 3.088], [-4.358, -6.537, 3.088], [-4.358, -2.179, 3.088], [-8.716, -2.179, 3.088], [-8.716, -8.716, 4.62], [-8.716, -4.358, 4.62], [-4.358, -8.716, 4.62], [-4.358, -4.358, 4.62], [-4.358, 0.0, 4.62], [0.0, 0.0, 4.62], [-10.896, -8.716, 6.152], [-2.179, -4.358, 6.152], [-6.537, -8.716, 6.152], [-6.537, -4.358, 6.152], [-6.537, 0.0, 6.152], [-2.179, 0.0, 6.152], [-11.078, -10.906, 7.689], [-1.981, -6.596, 7.745], [-6.546, -10.906, 7.706], [-6.341, -6.499, 7.706], [-6.669, -2.172, 7.735], [-2.232, -2.172, 7.721], [-8.851, -11.558, 9.118], [-4.461, -1.438, 9.167], [-4.464, -10.462, 9.272], [-8.834, -2.452, 9.336], [-8.45, -6.468, 9.278], [-4.133, -6.407, 9.28], [-4.584, -12.968, 9.909], [-8.616, -4.652, 11.335], [-10.592, -8.807, 11.61], [-2.736, -5.834, 11.68], [-5.682, -4.424, 11.726], [-5.007, -7.397, 11.657], [-7.897, -7.674, 11.594], [-6.471, -12.938, 11.821], [-9.062, -11.219, 11.789], [-4.312, -1.646, 11.853], [-11.552, -12.921, 11.906], [-9.714, -6.529, 13.692], [-7.505, -4.709, 13.928], [-3.326, -8.143, 13.896], [-8.728, -9.133, 13.867], [-8.12, -2.068, 13.966], [-6.528, -7.29, 13.864], [-11.065, -10.803, 13.91], [-4.238, -5.609, 13.984], [-4.662, -12.658, 14.08], [-5.55, -9.952, 14.092], [-7.823, -11.744, 14.066], [-1.798, -3.869, 14.138], [-2.655, -1.259, 14.157], [-4.989, -2.957, 14.109], [-5.712, -0.397, 14.107], [-10.369, -8.659, 16.27], [-8.082, -6.938, 16.273], [-2.532, -6.076, 16.284], [-5.751, -5.215, 16.348], [-4.859, -7.782, 16.309], [-6.582, -2.599, 16.391], [-7.411, 0.044, 16.378], [-9.466, -11.241, 16.376], [-8.876, -4.373, 16.418], [-1.013, -1.724, 16.417], [-3.892, -10.401, 16.431], [-6.236, -12.161, 16.42], [-7.215, -9.499, 16.422], [-4.215, -0.811, 16.454], [-3.436, -3.466, 16.493], [-8.162, -2.167, 18.724], [-1.78, -3.935, 18.757], [-4.115, -5.638, 18.728], [-11.021, -10.836, 18.764], [-4.648, -12.585, 18.756], [-2.618, -1.304, 18.796], [-4.998, -3.018, 18.819], [-7.291, -4.813, 18.773], [-9.66, -6.524, 18.721], [-3.231, -8.254, 18.715], [-5.534, -9.975, 18.752], [-7.831, -11.703, 18.746], [-5.805, -0.37, 18.761], [-6.434, -7.402, 18.728], [-8.776, -9.095, 18.755], [-1.009, -1.719, 21.127], [-3.36, -3.486, 21.133], [-5.75, -5.25, 21.101], [-3.942, -10.405, 21.135], [-6.208, -12.152, 21.134], [-4.201, -0.794, 21.164], [-6.544, -2.594, 21.125], [-8.916, -4.398, 21.152], [-2.534, -6.118, 21.102], [-4.814, -7.834, 21.109], [-7.117, -9.584, 21.184], [-9.453, -11.274, 21.109], [-7.366, 0.045, 21.105], [-8.007, -7.006, 21.114], [-10.33, -8.681, 21.182]]}}, {"contact_face": "(100)", "contact_strains_percent": [-1.6, -1.6], "area_angstrom2": 95.0, "formula": "Al20Ga26Nb65Sb44", "electron_barrier_eV": 0.71, "hole_barrier_eV": 0.14, "interface_energy_J_per_m2": 0.63, "rough_electron_barriers_at_the_semiconductors_upper_and_lower_faces_from_the_field_in_its_middle_eV": [0.64, 0.78], "k_mesh": [4, 4, 1], "largest_force_eV_per_angstrom": 0.197, "relaxation_settled": true, "thickest_mixed_layer_angstrom": 0.4, "contact_atoms": 65, "contact_atoms_over_3.6_angstrom_from_the_semiconductors": 30, "structure_from_the_learned_potential": {"lattice_angstrom": [[4.358, 8.716, 0.0], [-8.716, 4.358, 0.0], [-3.739, 1.694, 38.841]], "species": ["Nb", "Nb", "Nb", "Nb", "Nb", "Nb", "Nb", "Nb", "Nb", "Ga", "Nb", "Nb", "Nb", "Nb", "Nb", "Nb", "Nb", "Nb", "Ga", "Ga", "Ga", "Ga", "Sb", "Sb", "Sb", "Ga", "Sb", "Sb", "Al", "Al", "Al", "Al", "Al", "Sb", "Sb", "Sb", "Sb", "Sb", "Ga", "Ga", "Ga", "Ga", "Ga", "Sb", "Sb", "Sb", "Sb", "Sb", "Al", "Al", "Al", "Al", "Al", "Sb", "Sb", "Sb", "Sb", "Sb", "Ga", "Ga", "Ga", "Ga", "Ga", "Sb", "Sb", "Sb", "Sb", "Sb", "Al", "Al", "Al", "Al", "Al", "Sb", "Sb", "Sb", "Sb", "Sb", "Ga", "Ga", "Ga", "Ga", "Ga", "Sb", "Sb", "Sb", "Sb", "Sb", "Al", "Al", "Al", "Al", "Al", "Sb", "Sb", "Sb", "Sb", "Sb", "Ga", "Ga", "Ga", "Sb", "Sb", "Nb", "Sb", "Nb", "Nb", "Sb", "Ga", "Ga", "Nb", "Nb", "Nb", "Nb", "Nb", "Nb", "Nb", "Nb", "Nb", "Nb", "Nb", "Nb", "Nb", "Nb", "Nb", "Nb", "Nb", "Nb", "Nb", "Nb", "Nb", "Nb", "Nb", "Nb", "Nb", "Nb", "Nb", "Nb", "Nb", "Nb", "Nb", "Nb", "Nb", "Nb", "Nb", "Nb", "Nb", "Nb", "Nb", "Nb", "Nb", "Nb", "Nb", "Nb", "Nb"], "cartesian_positions_angstrom": [[-3.164, 12.266, -16.831], [2.644, 9.299, -16.684], [-6.086, 6.424, -16.677], [-4.563, 9.374, -16.667], [-1.701, 7.761, -16.584], [-0.237, 10.764, -16.628], [1.251, 6.457, -16.542], [-0.232, 3.522, -16.54], [-3.206, 4.881, -16.51], [0.438, 1.235, -15.202], [-2.338, 10.019, -15.176], [2.09, 4.348, -15.028], [-4.009, 7.083, -14.953], [0.515, 8.542, -14.869], [-2.272, 2.532, -14.812], [-5.763, 4.224, -14.842], [3.659, 7.43, -14.846], [-0.928, 5.555, -14.751], [-3.428, 4.739, -13.763], [0.089, 3.269, -13.684], [-4.45, 9.427, -13.694], [-0.258, 10.801, -13.661], [-1.82, 7.852, -13.286], [1.472, 6.45, -13.146], [-6.219, 6.485, -13.069], [2.762, 9.15, -12.9], [-2.956, 11.634, -12.689], [-1.578, 4.421, -11.936], [-2.063, 1.97, -10.899], [2.09, 5.682, -10.56], [-2.152, 7.529, -10.542], [-6.521, 7.414, -10.518], [-2.295, 10.158, -10.497], [-4.314, 2.158, -9.355], [-4.322, 6.578, -9.27], [-0.028, 6.572, -9.206], [0.028, 2.142, -9.224], [-4.466, 10.87, -9.155], [-4.339, 4.343, -7.76], [-4.367, 8.695, -7.654], [0.003, -0.002, -7.674], [-0.045, 4.345, -7.701], [0.036, 8.761, -7.698], [-6.537, 4.358, -6.152], [2.179, 4.358, -6.152], [2.179, 8.716, -6.152], [-2.179, 4.358, -6.152], [-2.179, 8.716, -6.152], [-2.179, 10.896, -4.608], [-6.537, 6.537, -4.608], [2.179, 6.537, -4.608], [-2.179, 2.179, -4.608], [-2.179, 6.537, -4.608], [-4.358, 2.179, -3.064], [-4.358, 6.537, -3.064], [-4.358, 10.896, -3.064], [0.0, 2.179, -3.064], [0.0, 6.537, -3.064], [-4.358, 4.358, -1.532], [-4.358, 8.716, -1.532], [0.0, 0.0, -1.532], [0.0, 4.358, -1.532], [0.0, 8.716, -1.532], [-6.537, 4.358, 0.0], [2.179, 4.358, 0.0], [2.179, 8.716, 0.0], [-2.179, 4.358, 0.0], [-2.179, 8.716, 0.0], [-2.179, 10.896, 1.544], [-6.537, 6.537, 1.544], [2.179, 6.537, 1.544], [-2.179, 2.179, 1.544], [-2.179, 6.537, 1.544], [-4.358, 2.179, 3.088], [-4.358, 6.537, 3.088], [-4.358, 10.896, 3.088], [0.0, 2.179, 3.088], [0.0, 6.537, 3.088], [-4.358, 4.358, 4.62], [-4.358, 8.716, 4.62], [0.0, 0.0, 4.62], [0.0, 4.358, 4.62], [0.0, 8.716, 4.62], [-6.537, 4.358, 6.152], [2.179, 4.358, 6.152], [2.179, 8.716, 6.152], [-2.179, 4.358, 6.152], [-2.179, 8.716, 6.152], [-2.214, 10.915, 7.715], [-6.564, 6.48, 7.717], [2.27, 6.571, 7.682], [-2.114, 2.221, 7.778], [-2.253, 6.504, 7.652], [-0.005, 6.562, 9.072], [-4.34, 5.947, 9.21], [0.08, 2.12, 9.364], [-4.422, 2.532, 9.243], [-4.363, 11.117, 9.4], [-4.66, 8.465, 9.806], [-0.42, 8.838, 10.315], [1.249, 4.459, 10.415], [-2.613, 8.269, 11.961], [1.673, 9.353, 12.048], [-5.394, 9.565, 12.126], [-1.204, 3.981, 12.05], [0.262, 6.604, 12.094], [-1.08, 10.986, 12.107], [-6.646, 6.703, 12.2], [-4.173, 5.078, 12.053], [-3.926, 12.1, 12.27], [-0.365, 1.507, 13.462], [-3.319, 2.983, 13.666], [-6.233, 4.381, 13.72], [-1.977, 6.033, 13.757], [1.059, 4.51, 13.725], [2.535, 7.276, 13.734], [-0.44, 8.799, 13.847], [-4.612, 7.368, 13.941], [-3.244, 10.21, 13.966], [-5.467, 9.528, 15.523], [-2.549, 8.088, 15.677], [0.311, 6.64, 15.431], [-6.941, 6.624, 15.376], [-4.022, 5.177, 15.493], [-1.129, 3.726, 15.308], [-4.021, 12.458, 15.428], [-1.086, 10.986, 15.455], [1.843, 9.528, 15.322], [1.049, 4.44, 17.097], [-4.774, 7.346, 17.222], [-1.826, 5.897, 17.157], [-0.378, 1.56, 16.986], [-6.205, 4.464, 17.134], [-3.257, 3.017, 17.057], [2.535, 7.365, 17.095], [-3.279, 10.281, 17.239], [-0.333, 8.829, 17.148], [-1.085, 3.747, 18.774], [-6.938, 6.622, 18.851], [-4.017, 5.209, 18.869], [1.835, 9.572, 18.735], [-3.999, 12.455, 18.817], [-1.091, 11.029, 18.837], [0.366, 6.64, 18.809], [-5.472, 9.513, 18.895], [-2.549, 8.096, 18.932], [-3.268, 3.091, 20.442], [-0.37, 1.574, 20.504], [-6.196, 4.475, 20.614], [-0.347, 8.865, 20.488], [2.56, 7.324, 20.468], [-3.295, 10.232, 20.589], [-1.798, 5.977, 20.579], [1.102, 4.439, 20.537], [-4.753, 7.363, 20.653]]}, "structure_relaxed_in_r2scan": {"lattice_angstrom": [[4.358, 8.716, 0.0], [-8.716, 4.358, 0.0], [-3.782, 1.668, 38.807]], "species": ["Nb", "Nb", "Nb", "Nb", "Nb", "Nb", "Nb", "Nb", "Nb", "Ga", "Nb", "Nb", "Nb", "Nb", "Nb", "Nb", "Nb", "Nb", "Ga", "Ga", "Ga", "Ga", "Sb", "Sb", "Sb", "Ga", "Sb", "Sb", "Al", "Al", "Al", "Al", "Al", "Sb", "Sb", "Sb", "Sb", "Sb", "Ga", "Ga", "Ga", "Ga", "Ga", "Sb", "Sb", "Sb", "Sb", "Sb", "Al", "Al", "Al", "Al", "Al", "Sb", "Sb", "Sb", "Sb", "Sb", "Ga", "Ga", "Ga", "Ga", "Ga", "Sb", "Sb", "Sb", "Sb", "Sb", "Al", "Al", "Al", "Al", "Al", "Sb", "Sb", "Sb", "Sb", "Sb", "Ga", "Ga", "Ga", "Ga", "Ga", "Sb", "Sb", "Sb", "Sb", "Sb", "Al", "Al", "Al", "Al", "Al", "Sb", "Sb", "Sb", "Sb", "Sb", "Ga", "Ga", "Ga", "Sb", "Sb", "Nb", "Sb", "Nb", "Nb", "Sb", "Ga", "Ga", "Nb", "Nb", "Nb", "Nb", "Nb", "Nb", "Nb", "Nb", "Nb", "Nb", "Nb", "Nb", "Nb", "Nb", "Nb", "Nb", "Nb", "Nb", "Nb", "Nb", "Nb", "Nb", "Nb", "Nb", "Nb", "Nb", "Nb", "Nb", "Nb", "Nb", "Nb", "Nb", "Nb", "Nb", "Nb", "Nb", "Nb", "Nb", "Nb", "Nb", "Nb", "Nb", "Nb", "Nb", "Nb"], "cartesian_positions_angstrom": [[-3.139, 12.261, -16.827], [2.686, 9.286, -16.711], [-6.042, 6.448, -16.687], [-4.525, 9.382, -16.654], [-1.697, 7.755, -16.577], [-0.216, 10.741, -16.612], [1.262, 6.456, -16.544], [-0.203, 3.538, -16.558], [-3.187, 4.868, -16.53], [0.488, 1.258, -15.218], [-2.283, 10.052, -15.144], [2.119, 4.359, -15.043], [-4.014, 7.025, -14.982], [0.522, 8.557, -14.873], [-2.168, 2.436, -14.847], [-5.764, 4.229, -14.843], [3.646, 7.451, -14.847], [-0.931, 5.519, -14.818], [-3.415, 4.622, -13.731], [0.142, 3.277, -13.654], [-4.395, 9.418, -13.7], [-0.188, 10.847, -13.642], [-1.828, 7.794, -13.33], [1.471, 6.414, -13.171], [-6.19, 6.489, -13.078], [2.635, 9.079, -12.812], [-3.003, 11.715, -12.698], [-1.572, 4.306, -11.93], [-2.053, 1.845, -10.8], [2.047, 5.685, -10.554], [-2.158, 7.608, -10.56], [-6.508, 7.406, -10.522], [-2.314, 10.232, -10.515], [-4.333, 2.173, -9.337], [-4.296, 6.584, -9.288], [-0.065, 6.589, -9.21], [0.057, 2.14, -9.191], [-4.5, 10.884, -9.166], [-4.336, 4.36, -7.747], [-4.368, 8.705, -7.654], [0.003, -0.012, -7.655], [-0.049, 4.362, -7.691], [0.03, 8.767, -7.685], [-6.537, 4.358, -6.152], [2.179, 4.358, -6.152], [2.179, 8.716, -6.152], [-2.179, 4.358, -6.152], [-2.179, 8.716, -6.152], [-2.179, 10.896, -4.608], [-6.537, 6.537, -4.608], [2.179, 6.537, -4.608], [-2.179, 2.179, -4.608], [-2.179, 6.537, -4.608], [-4.358, 2.179, -3.064], [-4.358, 6.537, -3.064], [-4.358, 10.896, -3.064], [0.0, 2.179, -3.064], [0.0, 6.537, -3.064], [-4.358, 4.358, -1.532], [-4.358, 8.716, -1.532], [0.0, 0.0, -1.532], [0.0, 4.358, -1.532], [0.0, 8.716, -1.532], [-6.537, 4.358, 0.0], [2.179, 4.358, 0.0], [2.179, 8.716, 0.0], [-2.179, 4.358, 0.0], [-2.179, 8.716, 0.0], [-2.179, 10.896, 1.544], [-6.537, 6.537, 1.544], [2.179, 6.537, 1.544], [-2.179, 2.179, 1.544], [-2.179, 6.537, 1.544], [-4.358, 2.179, 3.088], [-4.358, 6.537, 3.088], [-4.358, 10.896, 3.088], [0.0, 2.179, 3.088], [0.0, 6.537, 3.088], [-4.358, 4.358, 4.62], [-4.358, 8.716, 4.62], [0.0, 0.0, 4.62], [0.0, 4.358, 4.62], [0.0, 8.716, 4.62], [-6.537, 4.358, 6.152], [2.179, 4.358, 6.152], [2.179, 8.716, 6.152], [-2.179, 4.358, 6.152], [-2.179, 8.716, 6.152], [-2.242, 10.906, 7.729], [-6.577, 6.492, 7.696], [2.285, 6.579, 7.686], [-2.115, 2.223, 7.774], [-2.264, 6.507, 7.661], [0.001, 6.562, 9.08], [-4.346, 5.99, 9.249], [0.088, 2.133, 9.36], [-4.448, 2.537, 9.259], [-4.383, 11.155, 9.434], [-4.69, 8.492, 9.849], [-0.331, 8.837, 10.328], [1.203, 4.454, 10.475], [-2.583, 8.278, 11.982], [1.749, 9.383, 12.075], [-5.36, 9.617, 12.134], [-1.182, 3.963, 12.079], [0.29, 6.62, 12.11], [-1.035, 10.967, 12.133], [-6.643, 6.679, 12.247], [-4.15, 5.047, 12.004], [-3.898, 12.14, 12.256], [-0.33, 1.526, 13.54], [-3.293, 2.981, 13.706], [-6.179, 4.35, 13.761], [-1.935, 6.043, 13.754], [1.067, 4.518, 13.758], [2.548, 7.274, 13.763], [-0.383, 8.807, 13.875], [-4.594, 7.389, 13.963], [-3.205, 10.245, 13.982], [-5.464, 9.516, 15.523], [-2.536, 8.09, 15.627], [0.328, 6.621, 15.462], [-6.923, 6.604, 15.379], [-4.007, 5.181, 15.487], [-1.118, 3.731, 15.321], [-4.005, 12.428, 15.46], [-1.065, 10.981, 15.488], [1.857, 9.515, 15.358], [1.043, 4.421, 17.103], [-4.773, 7.329, 17.171], [-1.84, 5.908, 17.133], [-0.378, 1.524, 16.982], [-6.21, 4.441, 17.127], [-3.248, 2.997, 17.047], [2.535, 7.34, 17.105], [-3.282, 10.238, 17.218], [-0.331, 8.804, 17.124], [-1.088, 3.739, 18.745], [-6.959, 6.582, 18.826], [-4.025, 5.184, 18.855], [1.84, 9.542, 18.749], [-4.008, 12.413, 18.819], [-1.099, 11.007, 18.824], [0.351, 6.619, 18.804], [-5.485, 9.477, 18.875], [-2.542, 8.076, 18.93], [-3.261, 3.077, 20.41], [-0.375, 1.539, 20.469], [-6.211, 4.436, 20.595], [-0.349, 8.839, 20.49], [2.546, 7.275, 20.482], [-3.325, 10.188, 20.589], [-1.814, 5.955, 20.567], [1.084, 4.422, 20.505], [-4.778, 7.334, 20.604]]}}], "notes_on_the_results": {"notes": ["in cells 2 and 3 the two interfaces together are rich in the semiconductor's anions, as the search could choose among a face's endings and add atoms; a real contact with fewer to draw on could have another barrier", "at hole barriers under −0.03 eV the Fermi level is inside r²SCAN's own valence band, whose holes may hold the barrier up", "the search could add or remove atoms at the chemical potentials given, as if from a reservoir, and the interface energy includes what that gained; had the two crystals been their only source, with pure elements left over or the alloy's proportions shifted, the same cells would give 0.55 J/m², or less if those elements reacted in turn", "along (001) this ordered alloy is a stack of pure planes, and the search tried only three of each face's four endings, so which parent compound's layer meets the contact, and a surplus of up to a plane, may come from that limit or from only a slight preference"]}, "run_times": ["structure search with the learned potential PET-MAD, 7 runs (64 to 188 atoms): 387 to 1,009 s each on 16 vCPUs (AMD EPYC).", "r²SCAN relaxation in our DFT code, 3 runs (122 to 155 atoms): 447 to 816 s each on 16 vCPUs (Intel Xeon).", "r²SCAN single point in our DFT code (122 atoms): 1,224 s on 16 vCPUs (Intel Xeon).", "r²SCAN single point in our DFT code, 3 runs (153 to 188 atoms): 161 to 238 s each on 60 vCPUs (AMD EPYC).", "r²SCAN relaxation in our DFT code (188 atoms): 471 s on 60 vCPUs (AMD EPYC)."]}